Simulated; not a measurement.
{"material": "amorphous Ge₁₈S₅₈Se₂₄", "nominal_atomic_percent": {"Ge": 18.0, "S": 58.0, "Se": 24.0}, "how_its_cells_were_made": "A learned potential (a NEP) cooled 6 melts of about 100 atoms (starting temperature 1200 K) at 0.7 K/ps, under 0.3 GPa, and another, PET-MAD, annealed them. VASP, in r²SCAN+rVV10 without spin, then relaxed each glass's atoms and volume at 0 K. The melts were cooled under a load, which was chosen to bring six trial glasses near their measured densities. So fast a quench leaves more disorder than a real glass has, and the composition may really crystallise or unmix.", "cell": "Number 2 of 6. One cell's values scatter about the glass's.", "atoms_in_the_cell": {"Ge": 18, "S": 58, "Se": 24}, "structure": {"method": "A learned potential's quench, last relaxed in r²SCAN+rVV10 by our DFT code.", "cubic_cell_side_angstrom": 14.039, "positions_angstrom": {"Ge": [[12.31, 6.85, 0.09], [1.79, 2.03, 0.56], [4.22, 2.23, 9.87], [13.62, 12.89, 4.27], [3.09, 0.01, 4.82], [13.76, 14.03, 1.0], [11.97, 1.76, 9.38], [5.07, 5.24, 11.92], [10.22, 3.7, 11.6], [7.47, 7.59, 4.26], [5.77, 7.13, 9.69], [9.27, 6.72, 1.73], [5.35, 0.96, 6.48], [0.58, 9.27, 14.0], [8.49, 12.78, 1.34], [3.16, 4.64, 0.74], [11.24, 5.05, 8.55], [6.88, 8.54, 7.29]], "S": [[1.34, 12.55, 8.38], [6.88, 6.47, 11.5], [8.95, 9.28, 6.96], [14.02, 12.14, 2.21], [7.96, 4.91, 1.93], [13.19, 9.52, 4.5], [4.2, 13.08, 6.54], [0.19, 1.86, 2.11], [12.13, 5.28, 1.74], [11.3, 2.26, 0.35], [5.22, 3.03, 11.72], [4.08, 2.0, 4.98], [1.06, 8.65, 4.27], [13.45, 12.65, 9.09], [2.25, 10.08, 3.53], [3.73, 2.59, 1.49], [10.38, 12.4, 4.08], [13.39, 6.69, 12.29], [13.97, 11.13, 12.84], [11.4, 9.54, 11.32], [1.57, 2.07, 7.9], [12.5, 8.37, 8.6], [7.72, 12.56, 6.18], [8.52, 3.79, 13.12], [0.91, 0.3, 5.32], [5.88, 8.78, 5.27], [1.32, 3.49, 6.23], [11.64, 2.64, 6.24], [6.85, 6.38, 7.88], [3.71, 9.19, 12.9], [11.67, 14.01, 4.08], [13.47, 11.13, 5.7], [12.1, 6.78, 7.35], [1.46, 0.07, 13.61], [9.7, 10.13, 10.48], [2.23, 3.21, 9.44], [5.83, 2.15, 8.32], [7.93, 8.44, 2.28], [10.24, 11.64, 2.18], [3.26, 6.29, 6.91], [8.6, 12.1, 13.24], [4.76, 13.71, 12.38], [11.56, 0.9, 7.34], [2.26, 11.05, 9.44], [4.91, 5.78, 0.03], [11.11, 6.53, 3.04], [8.54, 13.14, 9.34], [12.94, 3.76, 9.26], [9.92, 1.92, 10.31], [2.08, 5.85, 2.28], [7.06, 12.37, 8.08], [0.3, 8.13, 9.48], [2.37, 10.26, 1.37], [5.82, 12.1, 11.46], [13.06, 8.6, 1.34], [6.76, 12.1, 2.56], [6.74, 11.14, 12.94], [4.02, 9.03, 0.85]], "Se": [[1.91, 9.16, 8.34], [1.1, 5.44, 7.01], [9.98, 7.22, 13.6], [1.53, 3.95, 13.22], [5.56, 14.01, 2.28], [12.27, 3.49, 12.82], [11.66, 0.16, 13.89], [13.33, 0.22, 10.62], [7.44, 5.18, 4.06], [7.59, 0.69, 5.69], [10.25, 11.85, 9.06], [1.78, 7.8, 12.65], [3.38, 13.2, 2.62], [8.44, 1.13, 1.64], [9.98, 3.95, 6.85], [3.65, 6.2, 10.29], [3.42, 0.12, 10.71], [7.6, 1.85, 13.54], [5.72, 9.43, 9.15], [4.18, 5.36, 5.21], [11.81, 10.96, 13.07], [10.01, 5.77, 10.4], [3.78, 6.77, 3.36], [9.36, 7.5, 5.7]]}}, "density": {"method": "The volume that VASP's r²SCAN+rVV10 gave after the learned potential's quench.", "known_error": "It was about 4% under the measured density in 32 chalcogenide glasses and films.", "g_per_cm3": 3.04}, "thermal_conductivity": {"method": "Calculated by the harmonic theory of Allen and Feldman, in r²SCAN+rVV10 without spin, by our plane-wave PAW DFT code. That relaxed the cell's atoms again at its volume, to 0.003 eV/Å, and found its force constants by perturbation theory, at 300 eV and Γ. They were interpolated to 4×4×4 wavevectors, with the long-ranged forces of the Born charges. A mode's diffusivity sums its couplings to the others by the heat flux, and we gave that sum's delta function a Gaussian's standard deviation of 0.56 meV, which is four spacings of the lower half of the modes. The modes have Bose–Einstein statistics, and the structure is frozen at every temperature. Anharmonicity, the long free paths of sound waves, any electrons' heat and a film's interfaces are left out.", "known_error": "It usually reads low, and it failed its check on changes. For about 35 chalcogenide glasses and films at room temperature, it gave a median of about 0.75 of the measured value, and 0.6 to 1.15 for eight in ten. Most bulk selenides read about 0.7, as did Ge₂Sb₂Te₅, the best-measured film, while one laboratory's films and two Te-rich glasses mostly read high. It followed the changes among bulk Ge–Ga–Se glasses, but among like tellurides it did worse than assuming none. Other temperatures are unchecked, and many such glasses soften or crystallise below 600 K.", "at_300_k_w_per_m_k": 0.148, "along_x_y_and_z_at_300_k_w_per_m_k": [0.152, 0.133, 0.159], "by_temperature_w_per_m_k": {"100 K": 0.13, "150 K": 0.14, "200 K": 0.144, "250 K": 0.147, "300 K": 0.148, "400 K": 0.15, "500 K": 0.15, "600 K": 0.151}}, "dielectric_response": {"method": "Perturbation theory in r²SCAN+rVV10 by our DFT code, on one shifted k-point, with the ions' part from the harmonic modes at Γ. One soft mode can dominate that part in a cell.", "known_error": "These weren't checked against measurements, and defect levels in a quenched cell's gap can inflate them. In 99 chalcogenide cells the electronic constant was a median 6% above that of a method in VASP, and the static one 9%.", "electronic_dielectric_constant": 5.26, "static_dielectric_constant": 6.52, "mean_born_charges_e": {"Ge": 2.38, "S": -0.63, "Se": -0.28}}, "run_times": ["r²SCAN+rVV10 relaxation, perturbation theory with a field and Allen–Feldman sums in our DFT code (100 atoms): 799 s on 16 vCPUs (AMD EPYC)."]}